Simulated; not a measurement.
{"formula": "Cs4PbBr6", "space_group": "R-3c", "property": "the optical frequencies, with the atoms that move in each", "method": {"name": "lattice dynamics at Γ, starting from the crystal as relaxed in r²SCAN0", "program": "our DFT code", "run_in": "r²SCAN0", "as_run": ["Our DFT code calculated the vibrations at Γ by perturbation theory in r²SCAN0, for the relaxed crystal. The force constants come from a coarser k-mesh than usual, and are corrected by the change that r²SCAN shows between the two."], "in_general": "The harmonic frequencies at the zone centre of the primitive cell are calculated in the ground state's own method and magnetic order, for a metal or an insulator. They leave out the longitudinal shift, anharmonicity and the rest of the zone, so they can't show that a crystal is stable. Against 15 or more crystals' measurements, r²SCAN's and HSE06's highest frequency was typically 2 or 3% off, more if soft. Our DFT code gives the force constants, or VASP the forces on displaced atoms, from which our own scripts take them. The scripts impose the crystal's symmetry and the acoustic sum rule, and find the modes."}, "notes": ["Our DFT code calculated the vibrations at Γ by perturbation theory in r²SCAN0, for the relaxed crystal. The force constants come from a coarser k-mesh than usual, and are corrected by the change that r²SCAN shows between the two."], "structure": {"cell": {"a": 13.809, "c": 17.392}, "sites": [["Cs", "6a", 0, 0, 0.25], ["Cs", "18e", 0.3755, 0, 0.25], ["Pb", "6b", 0, 0, 0], ["Br", "36f", 0.0284, 0.1917, 0.3988]], "relaxed_in": "r²SCAN0", "starting_structure": "a measured one from the Crystallography Open Database"}, "values": {"lowest_optical_vibration_at_Γ_in_cm⁻¹": 20, "highest_vibration_at_Γ_without_the_longitudinal_shift_in_cm⁻¹": 124}, "notes_on_the_results": {"notes": ["Optical vibrations at Γ in cm⁻¹, each with the element that has the largest share of its kinetic energy: 20 (×2, 66% Cs), 33 (×2, 45% Br), 35 (81% Cs), 37 (40% Pb), 38 (×2, 62% Cs), 38 (57% Cs), 39 (×2, 85% Cs), 41 (82% Cs), 43 (×2, 97% Cs), 43 (60% Br), 44 (50% Cs), 46 (×2, 60% Cs), 48 (×2, 74% Cs), 48 (74% Br), 51 (50% Cs), 51 (61% Br), 52 (×2, 51% Br), 55 (82% Br), 56 (×2, 83% Cs), 59 (×2, 84% Br), 60 (61% Cs), 61 (70% Br), 61 (×2, 87% Br), 65 (×2, 62% Br), 67 (×2, 68% Br), 69 (85% Cs), 70 (×2, 84% Br), 74 (×2, 96% Br), 78 (×2, 66% Br), 81 (×2, 77% Br), 84 (56% Br), 85 (100% Br), 85 (99% Br), 88 (×2, 46% Br), 93 (53% Cs), 95 (48% Cs), 96 (52% Pb), 102 (×2, 99% Br), 103 (×2, 56% Br), 108 (×2, 97% Br), 122 (99% Br), 124 (100% Br). In a polar crystal these are the transverse frequencies.", "Each element's frequency in cm⁻¹, if one of its atoms moved in every primitive cell, all in step, with the other atoms held, as a root mean square over sites and directions: Cs 53, Pb 71 and Br 76. The root mean square of all the frequencies at Γ, with the three acoustic ones as zero, is 68 cm⁻¹."]}, "run_times": {"this_calculation": ["Our DFT code, r²SCAN0 DFPT Γ-point phonons with their ground state (22 atoms, 4 k-points): 14 min on 32 vCPUs (Intel Xeon).", "Our DFT code, r²SCAN DFPT Γ-point phonons with their ground state, 2 runs (22 atoms): 25 s (4 k-points) and 86 s (3×3×3 k-mesh) on 16 vCPUs.", "Together these used 7.7 vCPU-hours."]}}